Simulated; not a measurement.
{"formula": "Ba2Mn2As2O", "space_group": "C2/m", "property": "band gap and magnetic moments under pressure", "method": {"name": "r²SCAN, from cells of slightly less and more volume with the shape and atoms relaxed, at 0 K", "program": "dft", "known_error": "In our tests of r²SCAN on nine mostly stiff crystals without moments, the gap's dE/d ln V was on average 1.0 eV from the measured one and its dE/dP 7 meV per GPa, though a soft crystal's error per GPa can be many times that, and those tests say nothing of a magnet's slopes."}, "notes": ["The remaining notes are on the crystal's structure and ground state.", "r²SCAN can choose the wrong magnetic order, or give one to a crystal that really has none."], "caution": "Some of these results are doubtful; see the notes after them.", "values": {"gap_slope_with_pressure_meV_per_GPa": -16.0, "gap_slope_with_log_volume_eV": 0.86, "least_direct_gap_slope_with_log_volume_eV": 0.86, "log_moment_slope_with_log_volume": 0.24, "hydrostatic_bulk_modulus_GPa": 53.7}, "structure": {"cell": {"a": 12.038, "b": 4.199, "c": 7.53, "beta": 121.79}, "sites": [["Ba", "4i", 0.4509, 0, 0.7035], ["Mn", "4i", 0.1865, 0, 0.0677], ["As", "4i", 0.1895, 0, 0.7304], ["O", "2a", 0, 0, 0]], "relaxed_in": "r²SCAN", "starting_structure": "a calculated one from the Materials Project"}, "ground_state": {"method": "r²SCAN", "program": "dft", "energy_above_hull_meV_per_atom": 0, "band_gap_eV": 1.16, "magnetic_order": "antiferromagnetic"}, "notes_on_the_results": {"notes": ["With 2% less and more volume (steps of 0.02 in ln V), and the shape and atoms relaxed, in the same magnetic order, the pressure changes by +1.12 and −1.02 GPa, which is a bulk modulus of 53.7 GPa. Each 1% of volume changes a by 0.25%, b by 0.31% and c by 0.42%, and the angles too.", "The r²SCAN gap changes by −17 meV when squeezed and by +18 meV when stretched, so dE/d ln V is 0.86 eV and dE/dP is −16.0 meV per GPa.", "The gap stays direct, so the least direct gap has nearly the same slope.", "The integral of the spin density's size, which is 1.30 μB per atom, changes by −0.49% when squeezed and by +0.46% when stretched, so d ln m/d ln V is 0.24.", "A slope of under 1 eV in the volume is within the method's error, so even its sign is unsure.", "The remaining notes are on the crystal's structure and ground state.", "Without a U, the gap in r²SCAN of a compound with moments on an open d shell can be several times too narrow."]}, "run_times": {"this_property": ["r²SCAN relaxation in a fixed cell, 7 runs (7 atoms, 240 k-points, spin-polarised): from 18 s (1 step) to 34 s (4 steps) on 16 vCPUs (AMD EPYC), summing to 2.9 min.", "r²SCAN single point with band energies, 3 runs (7 atoms, 240 k-points, bands at 64 k-points, spin-polarised): 13 to 18 s each on 16 vCPUs, summing to 46 s.", "Together these used 58 vCPU-minutes."]}}